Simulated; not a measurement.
{"formula": "Ca3RuN3", "space_group": "Cmcm", "property": "effective masses", "method": {"name": "r²SCAN without spin–orbit coupling or phonons, as the bare bands' conductivity masses, averaged over each edge's carriers at 300 K", "program": "The DFT code and BoltzTraP2 26.3.1", "known_error": "Our tests don't cover masses that fail their checks, or that are from a gap under 0.1 eV."}, "notes": ["Carrier masses, by BoltzTraP2 on the DFT code's bands in r²SCAN without spin–orbit coupling, whose gap is 0.05 eV. They are averaged over the carriers in all of a band edge's valleys at 300 K, with one relaxation time. Below, k is in the reciprocal axes of the conventional cell. The figures in these notes are only a guide, and aren't given as values.", "The remaining notes are on the crystal's structure and ground state.", "r²SCAN can choose the wrong magnetic order, or give one to a crystal that really has none."], "caution": "Some of these results are doubtful; see the notes after them.", "structure": {"cell": {"a": 8.51, "b": 10.323, "c": 4.983}, "sites": [["Ca", "4c", 0, 0.1058, 0.25], ["Ca", "8g", 0.2157, 0.3831, 0.25], ["Ru", "4c", 0, 0.6907, 0.25], ["N", "4c", 0, 0.8779, 0.25], ["N", "8g", 0.2031, 0.6232, 0.25]], "relaxed_in": "r²SCAN", "starting_structure": "a calculated one from the Alexandria database"}, "values": {"electron_mass_mₑ": null, "hole_mass_mₑ": null}, "ground_state": {"method": "r²SCAN", "program": "dft", "energy_above_hull_meV_per_atom": 0, "magnetic_order": "antiferromagnetic"}, "notes_on_the_results": {"notes": ["Electrons, whose edge lies at a point near k = (0.53, 0, 0): 0.72 mₑ along a, 1.72 along c and 9.51 along b, with a harmonic mean of 1.45. Their density-of-states mass, with all bands and valleys, is 2.89 mₑ. At the edge's own wavevector, the next band of its spin lies 0.75 eV higher. Among the states within 0.1 eV of the edge, that vertical distance falls to about 0.04 eV.", "Holes, whose edge lies at the zone-boundary point k = (0, 1, 0): 0.48 mₑ along c, 1.90 along b and 4.88 along a, with a harmonic mean of 1.06. Their density-of-states mass, with all bands and valleys, is 1.33 mₑ. At the edge's own wavevector, the next band of its spin lies 0.61 eV lower. Among the states within 0.1 eV of the edge, that vertical distance falls to about 0.26 eV.", "With a gap under 0.1 eV the masses are unsure, since a slight error in the levels could close it, or change a light mass greatly.", "The remaining notes are on the crystal's structure and ground state.", "Learned potentials relaxed some other structures of this formula and put them higher, and DFT didn't calculate them, so one may still be lower.", "Calculated moments can open a gap as narrow as this crystal's in one that is really a metal, as r²SCAN's do in TaSe₂, though a real gap may also be wider.", "The ground state leaves out spin–orbit coupling, which is strong on Ru, and can change or remove the moments, and with them the order and any gap."]}, "run_times": {"this_property": ["r²SCAN single point with band energies, 6 runs (14 atoms, 432 k-points, spin-polarised): from 37 s (bands at 63 k-points) to 89 s (bands at 320 k-points) on 16 vCPUs, summing to 6.6 min.", "BoltzTraP2, band interpolation and Boltzmann transport (14 atoms, 10 bands, 619 irreducible k-points): 24 s on 4 vCPUs (AMD EPYC).", "Together these used 1.8 vCPU-hours."]}}